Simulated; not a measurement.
{"formula": "Rb2KCrF6", "space_group": "Fm-3m", "property": "lattice thermal conductivity", "of": {"temperature_K": 300}, "method": {"name": "harmonic phonons by finite displacements in r²SCAN+U", "program": "Our DFT code for the forces and phonopy 4.13 for the interpolation, with our own scripts for the force constants and sums", "known_error": "In our tests of r²SCAN, 11 of 136 crystals with a measured structure had an imaginary mode, and in 7 crystals whose lowest mode was at 20i to 73i cm⁻¹, VASP's lay within 9 cm⁻¹ of it."}, "notes": ["The remaining notes are on the crystal's structure and ground state.", "In our tests on five chlorides and bromides, the gap in r²SCAN with a U was up to 1.5 eV too narrow. We have tested no fluoride, whose gap may be several eV too narrow.", "r²SCAN+U can choose the wrong magnetic order, or give one to a crystal that really has none."], "caution": "Some of these results are doubtful; see the notes after them.", "values": {"conductivity_W_per_m_K": null}, "structure": {"cell": {"a": 8.814}, "sites": [["Rb", "8c", 0.25, 0.25, 0.25], ["K", "4a", 0, 0, 0], ["Cr", "4b", 0.5, 0.5, 0.5], ["F", "24e", 0.2829, 0, 0]], "relaxed_in": "r²SCAN+U (U = 1 eV on Cr)", "starting_structure": "a measured one from the Crystallography Open Database"}, "ground_state": {"method": "r²SCAN+U", "program": "our DFT code", "energy_above_hull_meV_per_atom": 0, "magnetic_order": "ferromagnetic", "kind_of_order_is_decided_in_this_method": false}, "notes_on_the_results": {"notes": ["No conductivity was calculated, since the Boltzmann equation needs every phonon to be real.", "There are imaginary modes at 7 of the 8 wavevectors that were calculated. The lowest calculated mode is 46i cm⁻¹ at Γ. It has 100% of its kinetic energy on F. F moves furthest. So the crystal would distort at 0 K, unless zero-point motion prevents it. Heat can make such a structure stable, which harmonic phonons can't show.", "The remaining notes are on the crystal's structure and ground state.", "The magnetic order is undecided, since the lowest states are too close to rank with confidence."]}, "run_times": {"this_property": ["Our DFT code, r²SCAN+U single point, 5 runs (10 atoms, 4×4×4 k-mesh, spin-polarised): 10 to 26 s each on 4 vCPUs (AMD EPYC), summing to 1.8 min.", "Our DFT code, r²SCAN+U single point, 33 runs (spin-polarised): from 13 s (20 atoms, 32 k-points) to 35 s (40 atoms, 16 k-points) on 16 vCPUs (AMD EPYC), summing to 15 min.", "Our DFT code, PBEsol+U single point, 2 runs (10 atoms, spin-polarised): 6 s (4×4×4 k-mesh) and 10 s (6×6×6 k-mesh) on 4 vCPUs (AMD EPYC).", "Our DFT code, PBEsol+U relaxation (10 atoms, 4×4×4 k-mesh, spin-polarised, 5 steps): 10 s on 4 vCPUs (AMD EPYC).", "Our DFT code, PBEsol+U single point with band energies, 2 runs (10 atoms, 6×6×6 k-mesh, spin-polarised): 13 s (bands at 32 k-points) and 16 s (bands at 17 k-points) on 4 vCPUs (AMD EPYC).", "Our DFT code, PBEsol+U DFPT permittivity and Born charges with their ground state (10 atoms, 4×4×4 k-mesh, further k-points of its own for the field's response, spin-polarised): 27 s on 4 vCPUs (AMD EPYC).", "phonopy, phonon spectrum and thermal properties from given force constants (10 atoms): 3 s on 4 vCPUs (Intel Xeon).", "phonopy, phonon density of states from given force constants (10 atoms): 4 s on 4 vCPUs (Intel Xeon).", "Together these used 4.1 vCPU-hours."]}}